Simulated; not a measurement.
{"formula": "MgSnN2", "space_group": "Pna2_1", "property": "second-order optical susceptibility", "method": {"name": "r²SCAN perturbation theory to third order, for the electrons at low frequency with the ions held", "program": "The DFT code, with our own scripts for the figures over directions", "known_error": "In our tests on 17 crystals with gaps over 1.5 eV in r²SCAN, a main entry was typically 15% from the one measured with infrared light and at worst 3 times it, in NaNO₂, and small entries were far rougher."}, "notes": ["The response has local fields but no excitons, and keeps r²SCAN's own gap, which is about 1.6 eV on its k-mesh, though a mesh can miss the band edges.", "d is half of χ⁽²⁾, in Voigt's notation with x, y and z along a, b and c. Symmetry, and Kleinman's at low frequency, gives the entries that aren't listed, and all change sign in the inverted crystal.", "A powder's d is Kurtz and Perry's root mean square over orientations, which ignores phase matching. The largest d is a size, without its sign.", "Miller's ratio is the powder's d over the cube of the mean linear susceptibility.", "The values leave out spin–orbit coupling.", "The remaining notes are on the crystal's structure and ground state.", "The gap in r²SCAN is typically 20 to 30% too narrow, by our tests."], "caution": "Some of these results are doubtful; see the notes after them.", "values": {"powder_d_pm_per_V": 2.28, "largest_d_with_pump_and_harmonic_polarised_alike_pm_per_V": 3.69, "light_polarised_for_that_d": "at θ = 50° from z and φ = 0° from x", "d_pm_per_V": {"d31": -2.85, "d33": -1.74, "d32": -0.71}, "refractive_indices_for_light_polarised": {"along a": 2.358, "along b": 2.303, "along c": 2.379}, "miller_ratio_pm_per_V": 0.025}, "structure": {"cell": {"a": 5.913, "b": 6.878, "c": 5.477}, "sites": [["Mg", "4a", 0.0831, 0.1245, 0], ["Sn", "4a", 0.0834, 0.6257, 0.0029], ["N", "4a", 0.0788, 0.622, 0.3821], ["N", "4a", 0.0852, 0.1276, 0.3844]], "relaxed_in": "r²SCAN", "starting_structure": "a calculated one from the Materials Project"}, "ground_state": {"method": "r²SCAN", "program": "dft", "energy_above_hull_meV_per_atom": 0, "magnetic_order": "none"}, "notes_on_the_results": {"notes": ["The k-points, the basis and the real-space grids leave an error of up to about 5% of the largest entry of χ⁽²⁾. That is the program's own bound, whose part from the k-points was 2 to 25 times the true error in our tests."]}, "run_times": {"this_property": ["r²SCAN DFPT Raman tensors and χ⁽²⁾ with their ground state (16 atoms, 80 k-points, 800-point k-mesh for the field's response in a reduced basis): 51 min on 16 vCPUs (AMD EPYC)."]}}